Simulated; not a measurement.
{"formula": "HfAuZn", "space_group": "P6_3/mmc", "property": "electric field gradients and quadrupole couplings", "method": {"name": "r²SCAN", "program": "dft", "known_error": "These runs use's own PAW data, which differ from the ground state's."}, "notes": ["The gradients are for atoms at rest. Vzz is the tensor's principal value of largest size. A coupling is the size of eQVzz/h, for the isotope's tabulated quadrupole moment Q (Stone, IAEA, INDC(NDS)-0833, 2021).", "Spin–orbit coupling is left out, which can move the gradients at and beside Hf and Au. In our tests it moved some heavy elements' by next to nothing, and Bi's in Bi₂Se₃ by over half."], "caution": "Some of these results are doubtful; see the notes after them.", "structure": {"cell": {"a": 4.682, "c": 5.652}, "sites": [["Hf", "2c", "1/3", "2/3", 0.25], ["Au", "2d", "1/3", "2/3", 0.75], ["Zn", "2a", 0, 0, 0]], "relaxed_in": "r²SCAN", "starting_structure": "a calculated one, made by putting other elements into a structure from the Materials Project or the Crystallography Open Database and relaxing it with the learned potential PET-OMat"}, "values": {"sites": {"Hf": {"Vzz_1e21_V_per_m2": -0.26, "asymmetry": 0.18, "isotope": "177Hf", "quadrupole_coupling_size_MHz": 21.5, "highest_NQR_line_MHz": 4.6}, "Au": {"Vzz_1e21_V_per_m2": -10.9, "asymmetry": 0.01, "Vzz_axis": "along c (towards a neighbouring Hf)", "isotope": "197Au", "quadrupole_coupling_size_MHz": 145, "highest_NQR_line_MHz": 72.3}, "Zn": {"Vzz_1e21_V_per_m2": 0.62, "asymmetry": 0.11, "isotope": "67Zn", "quadrupole_coupling_size_MHz": 1.83, "highest_NQR_line_MHz": 0.548}}}, "ground_state": {"method": "r²SCAN", "program": "dft", "energy_above_hull_meV_per_atom": 57, "magnetic_order": "none"}, "notes_on_the_results": {"notes": ["By Löwdin's projections in the DFT code, Au's d orbitals hold 9.47 electrons, and dxy + dx²−y² − (dxz + dyz)/2 − dz² is −0.03, with z along the axis of Vzz. These counts move charge from anions to cations, so they compare only between sites with like neighbours, and to about 0.03 electron. A positive imbalance makes Vzz more positive, but uneven p orbitals, which aren't counted, often outweigh it.", "The gradient at Au is less sure than the known error says. Those of linear gold(I) were 11 to 38% too small, and those of square-planar gold(III) up to 1.9 mm/s off, most of all where the measured one is near zero.", "At Hf and Zn, a coarser mesh of k-points may change the gradient by up to a quarter, or by 0.04 × 10²¹ V/m² where it is small.", "The remaining notes are on the crystal's structure and ground state.", "The crystal's relaxation moved far from the starting structure.", "The crystal's relaxation began in space group Cmcm with 6 atoms in the primitive cell, and ended within 0.03 Å of the higher symmetry of space group P6_3/mmc.", "The crystal lies 57 meV per atom above another structure of this formula, one from OQMD in space group P-62m."]}, "run_times": {"this_property": ["r²SCAN single point with electric field gradients (6 atoms, 3,600 k-points): 59 s on 4 vCPUs (Intel Xeon).", "r²SCAN single point with electric field gradients on a coarser k-mesh as a check (6 atoms, 1,792 k-points): 26 s on 4 vCPUs (Intel Xeon).", "r²SCAN single point (6 atoms, 864 k-points): 58 s on 4 vCPUs (Intel Xeon).", "Together these used 9.5 vCPU-minutes."]}}